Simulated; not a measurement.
{"film": "amorphous In–Ga–Zn oxide (In:Ga:Zn = 5:1:3)", "defect": "one N in place of an O", "series": "N atoms in place of O in amorphous In–Ga–Zn oxide (In:Ga:Zn = 5:1:3), from site to site", "method": "Plane-wave PAW DFT in our DFT code, at the one k-point (¼, ¼, ¼) and at the film's own fixed lattice. r²SCAN found the structures, with the middle of a smooth cutoff at 330 eV in the searches and then at 540 eV. HSE06, DD-PBE0 and HISS are single points at those structures, at 510 eV. DD-PBE0 has 1/ε∞ = 0.255 of exact exchange, by the film's calculated ε∞, and HISS is a double range-separated hybrid. An even number of electrons was relaxed without spin, and then tested for a lower magnetic state in r²SCAN, but not in the hybrids. \"HSE06, relaxed\" is no single point, but has each structure converged again in HSE06. At each charge DFT relaxed starting structures about the site. Where a first round of those gave a form of the wanted sort, with an even number of electrons, a learned potential proposed more. The lowest form of that sort was taken, which needn't be the lowest in the cell. Where hops were searched, it then settled, step by step, into any lower minimum that it reaches with its charge kept, either over less than 0.2 eV or, if that minimum is no hop away, by a way no higher than its lowest hop. The film wasn't annealed about it. At −1 it's the ion N³⁻ at the chosen O's site, or within 2.5 Å of it. At 0 that N has one hole, and at +1 it's bonded to a neighbouring O, wherever the two then lie. A lone N with two holes, or one that is bonded to several O, wasn't searched. A single hole counts as trapped if two atoms have at least 0.45 of its spin in r²SCAN, by Hirshfeld's moments. r²SCAN tends to spread a hole, and to distort the film too little about it. It may find none where a hybrid would, and the hybrids' single points may bind one too weakly. That, or a missed form, would make the correlation energy U too low. A formation energy has the Fermi level at the same method's conduction edge, counts N from ½N₂ and O from ½O₂ at rest, and has Kumagai and Oba's correction for a charge's images. A level (q/q′) is the Fermi level at which those charges' lowest forms tie. Unless they say otherwise, levels are counted from the same method's conduction edge in the perfect cell, with its atoms at rest, so a positive one is in the band. The valence edge is that cell's highest filled level, and a level under it means that the holes would rather be in the band. Two charges' forms may lie at different places, and what is calculated from both then includes the energy of that move. The edges are from a 2×2×2 mesh through Γ. Electrons that spread over more than a quarter of the atoms are the band's, and give no value. Atoms' charges and spins, lengths and harmonic wavenumbers are r²SCAN's, the last with all but the defect's own atoms held. A free energy adds the ideal gases, those atoms' modes and an O₂'s spin states, less the chosen O's three modes for each O of the film that those atoms include or replace, and no other change in the film's vibrations or edges. To see whether the glass itself had relaxed, each of r²SCAN's forms was undone and relaxed, which can miss a gain. A form one hop away wasn't, and may include one. It's the end of a hop that was recorded, and others may end lower. In, Ga and Zn count as bonded to O, F or N within 2.65, 2.35 and 2.5 Å, and to Cl within 0.35 more. Two anions are bonded within 2.1 Å, or 2.3 with Cl. A metal's count of O leaves out an added O₂. Its bond to O is broken or made if it passes that length by 0.15 Å on both sides. Coordinates are in Å from the middle of the defect's anions, or from the O that has most of a lone hole, as are a form's distances to the chosen site and to other forms. The film's change leaves out any atom that is added or taken out, with its bonds.", "film's_making": "The film is modelled by 6 cubic, periodic and stoichiometric cells of 168 atoms, with no surface and no hydrogen of their own. A learned potential cooled each from a melt, at 10 K/ps from 1,900 to 700 K, at no pressure. 2 more of this film's cells were dropped for beginning to crystallise. r²SCAN relaxed the cells to zero pressure, though a cube keeps a shear stress of about 1 GPa, and aged them: it put a vacancy (neutral, and +2) or a proton at each O, or a hydride beside each metal atom, relaxed, undid that and relaxed again, and kept any form that was over 0.04 eV lower with no O–O or metal–metal bond. A wider search can still find lower ones. A sputtered or ALD film isn't made so, and its structure may differ.", "known_errors": "At 30 sites of ten such defects in three compositions, r²SCAN's search was repeated with up to twice the starts and other random shakes. Of their 55 forms, 51 kept their energy within 0.05 eV. The other four differed by 0.3 to 0.5 eV (20 to 35% of r²SCAN's mean gap), two each way, so a search can miss a lower form. In cells four times as large, relaxed again in r²SCAN at the lower cutoff and with no new search, 55 formation energies moved by 0.13 eV, and 39 levels by 0.12 (root mean squares; both about 9% of that gap). Those of charged added O, of two holes and of two trapped electrons moved by up to 0.5. At the same structures, 16 r²SCAN levels differed in VASP by 0.04 eV, and 47 formation energies by 0.08 (root mean squares; 3 and 6% of that gap). From each method's conduction edge, 27 two-electron levels of added O, and of N, F or Cl in an O's place, lay on average 0.60 eV higher in r²SCAN than in the RPA with G₀W₀'s edge, and 0.42 higher in HSE06 (20 and 14% of G₀W₀'s gap). DD-PBE0's and HISS's differed from the RPA's by 2 and 4% of it (root mean squares).", "lab_check": "No energy or level of this defect in an amorphous film was compared with a measurement, so those and their trends with composition are unchecked. In crystals, the enthalpies of making Zn₃N₂, GaN and InN from their metals' oxides and N₂, with O₂ given off, were compared with measured ones, at 298 K and with r²SCAN's harmonic modes. HSE06's were 8% too low (0.39 eV for each N; a root mean square), which misses our bar of 0.2 eV, DD-PBE0's 8%, r²SCAN's 6% and HISS's 3%. HSE06's changes between metals were off by 22% of the measured changes, within our bar of 50%. In crystalline ZnO, the (0/−1) level's depth under the conduction edge was compared with a measured optical threshold. HSE06's was 45% too shallow (0.95 eV), which misses our bar of 0.3 eV, r²SCAN's 72%, DD-PBE0's 30% and HISS's 27%, though a threshold can overstate a level's depth. There HSE06 puts most of the neutral form's hole on N, as is observed. The level's change between oxides is unchecked. HSE06's gap of amorphous InGaZnO₄ is 21% under measured ones, and DD-PBE0's and HISS's are 8 to 9% over.", "cell": {"atoms": "In40 Ga8 Zn24 O96", "side_Å": 12.96, "film's_density_g/cm³": 6.31}, "site": "cell 3, site 114 (In3Zn), an O that was chosen at random, apart from its cell's others", "that_O_in_the_perfect_film": {"its_metals_(and_how_many_O_each_has)": "Zn at 2.06 Å (5 O), In at 2.09 Å (5 O), In at 2.12 Å (6 O), In at 2.46 Å (5 O)", "Bader_charge_e": -1.29, "electron's_potential_energy_over_the_mean_at_O_eV": 0.09, "atoms_within_3.5_Å_of_it_xyz": "O 0.00 0.00 0.00; Zn -1.13 -1.64 0.53; In -0.18 2.07 -0.24; In 1.88 -0.99 0.06; In -0.71 -0.41 -2.32; O -2.21 -1.19 -1.16; O 0.57 -2.73 0.49; O 1.11 -1.41 -2.21; O -0.18 1.59 -2.50; O -2.27 2.13 0.24; O 2.90 0.62 -1.24; O -0.20 2.13 2.49; O 1.62 2.95 0.22; O -1.22 -1.92 2.62"}, "cell's_gap_eV": {"r²SCAN": 0.97, "HSE06": 2.04, "DD-PBE0": 2.78, "HISS": 2.94, "HSE06, relaxed": 2.08}, "calculated_static_permittivity_in_the_correction": 14.3, "charges": [{"charge": "+1", "starting_structures": "33", "it_is": "N bonded to an O", "bonds": ["O–N at 1.582 Å"], "its_anions": [{"atom": "O", "its_metals_(and_how_many_O_each_has)": "Zn at 1.97 Å (4 O), In at 2.09 Å (5 O), In at 2.25 Å (6 O)", "Bader_charge_e": -0.95}, {"atom": "N", "its_metals_(and_how_many_O_each_has)": "In at 2.13 Å (4 O), Zn at 2.17 Å (4 O), In at 2.25 Å (5 O)", "Bader_charge_e": -0.85}], "from_the_chosen_site_Å": 0.81, "film's_change": {"furthest_move": "O by 1.27 Å", "move_over_0.5_Å": "1 O", "bonds_broken": "1 Ga–O", "bonds_made": "1 In–O"}, "atoms_within_3.5_Å_xyz": "O -0.55 -0.28 -0.49; N 0.55 0.28 0.49; Zn -0.31 -1.67 0.90; In 0.61 2.33 -0.09; In 0.08 -0.11 -2.48; In 2.53 -0.76 0.24; In -2.60 0.63 -0.41; O -1.54 2.42 0.40; O 1.82 -1.17 -2.06; O 1.38 -2.60 0.72; O 0.70 1.84 -2.34; O -2.69 0.16 1.76; O -1.94 1.27 -2.32; O -2.08 -2.49 0.55; In -1.45 1.82 2.42; O -0.50 -1.87 2.87", "its_own_atoms'_wavenumbers_cm⁻¹": [699, 570, 514, 420, 328, 252], "highest_filled_Kohn–Sham_level,_where_it's_over_the_valence_edge_and_lies_at_the_defect,_from_the_conduction_edge_eV": {"HSE06, relaxed": -1.91}, "formation_energy_eV": {"r²SCAN": 5.22, "HSE06": 5.3, "DD-PBE0": 5.63, "HISS": 5.84, "HSE06, relaxed": 5.35}, "of_which_the_images'_correction_in_r²SCAN_eV": 0.09, "to_add_for_a_free_energy_eV": {"against": "1 bar of N₂ and 0.2 bar of O₂", "100 °C": -0.05}}, {"charge": "0", "starting_structures": "7, of which 1 shared their charge with a band, or had no bond to hold it", "its_anions": [{"atom": "N", "its_metals_(and_how_many_O_each_has)": "Zn at 2.02 Å (4 O), In at 2.13 Å (4 O), In at 2.14 Å (5 O)", "Bader_charge_e": -1.11, "spin": 0.8}], "atoms_with_at_least_0.1_of_the_hole's_spin": [{"atom": "N", "its_metals_(and_how_many_O_each_has)": "Zn at 2.02 Å (4 O), In at 2.13 Å (4 O), In at 2.14 Å (5 O)", "Bader_charge_e": -1.11, "spin": 0.8, "is_the_defect's_own_atom": true}], "from_the_chosen_site_Å": 0.31, "film's_change": {"furthest_move": "In by 0.20 Å"}, "atoms_within_3.5_Å_xyz": "N 0.00 0.00 0.00; Zn -1.13 -1.66 0.25; In -0.19 2.04 -0.57; In 1.88 -1.03 -0.14; O 0.55 -2.81 0.22; O -2.18 -1.21 -1.46; In -0.85 -0.43 -2.80; O -0.23 2.09 2.20; O 0.97 -1.40 -2.52; O -2.32 2.11 -0.08; O -0.18 1.54 -2.80; O 2.89 0.61 -1.54; O -1.27 -2.01 2.35; O 1.59 3.00 -0.09; In -2.31 1.60 1.96; O 2.56 -1.35 1.86", "formation_energy_eV": {"r²SCAN": 4.56, "HSE06": 4.6, "DD-PBE0": 4.61, "HISS": 4.68, "HSE06, relaxed": 4.6}}, {"charge": "−1", "starting_structures": "25", "it_is": "a nitride ion", "its_anions": [{"atom": "N", "its_metals_(and_how_many_O_each_has)": "Zn at 1.97 Å (4 O), In at 2.08 Å (4 O), In at 2.12 Å (5 O), In at 2.26 Å (4 O)", "Bader_charge_e": -1.51}], "from_the_chosen_site_Å": 0.09, "film's_change": {"furthest_move": "O by 0.34 Å"}, "atoms_within_3.5_Å_xyz": "N 0.00 0.00 0.00; Zn -1.06 -1.53 0.63; In -0.13 2.07 -0.15; In 1.91 -0.92 0.17; In -0.58 -0.42 -2.15; O -2.30 -1.15 -1.26; O 0.62 -2.75 0.57; O 1.22 -1.43 -2.22; O -0.25 1.61 -2.57; O -2.27 2.21 0.32; O 3.01 0.68 -1.23; O -0.15 2.19 2.56; O 1.68 3.04 0.27", "its_own_atoms'_wavenumbers_cm⁻¹": [682, 522, 401], "highest_filled_Kohn–Sham_level,_where_it's_over_the_valence_edge_and_lies_at_the_defect,_from_the_conduction_edge_eV": {"r²SCAN": -0.56, "HSE06": -1.41, "DD-PBE0": -2.13, "HISS": -2.17, "HSE06, relaxed": -1.44}, "formation_energy_eV": {"r²SCAN": 4.43, "HSE06": 4.22, "DD-PBE0": 3.92, "HISS": 4.08, "HSE06, relaxed": 4.17}, "of_which_the_images'_correction_in_r²SCAN_eV": 0.1, "to_add_for_a_free_energy_eV": {"against": "1 bar of N₂ and 0.2 bar of O₂", "100 °C": -0.04}}], "between_the_charges'_forms_in_r²SCAN_Å": {"+1 and 0": 1.0, "+1 and −1": 0.7, "0 and −1": 0.4}, "levels_from_the_conduction_edge_eV": {"(+1/−1)": {"r²SCAN": -0.4, "HSE06": -0.54, "DD-PBE0": -0.86, "HISS": -0.88, "HSE06, relaxed": -0.59}, "(+1/0)": {"r²SCAN": -0.66, "HSE06": -0.7, "DD-PBE0": -1.03, "HISS": -1.16, "HSE06, relaxed": -0.75}, "(0/−1)": {"r²SCAN": -0.13, "HSE06": -0.38, "DD-PBE0": -0.69, "HISS": -0.61, "HSE06, relaxed": -0.42}}, "those_levels_over_the_valence_edge_eV": {"(+1/−1)": {"r²SCAN": 0.57, "HSE06": 1.5, "DD-PBE0": 1.92, "HISS": 2.06, "HSE06, relaxed": 1.5}, "(+1/0)": {"r²SCAN": 0.31, "HSE06": 1.34, "DD-PBE0": 1.75, "HISS": 1.78, "HSE06, relaxed": 1.33}, "(0/−1)": {"r²SCAN": 0.83, "HSE06": 1.66, "DD-PBE0": 2.09, "HISS": 2.34, "HSE06, relaxed": 1.66}}, "correlation_energy_U,_the_second_electron's_level_less_the_first's_eV": {"r²SCAN": 0.53, "HSE06": 0.32, "DD-PBE0": 0.34, "HISS": 0.55, "HSE06, relaxed": 0.33}, "stablest_of_these_charges_at_the_conduction_edge,_before_any_hop": {"r²SCAN": "−1", "HSE06": "−1", "DD-PBE0": "−1", "HISS": "−1", "HSE06, relaxed": "−1"}, "those_methods_agree_on_it": true, "formation_energy_of_this_site's_bare_vacancy,_before_any_settling_elsewhere,_by_charge_eV": {"0": {"r²SCAN": 3.31, "HSE06": 3.08, "DD-PBE0": 3.11, "HISS": 3.48, "HSE06, relaxed": 3.08}}, "energy_of_filling_it_from_½N₂,_with_electrons_at_the_conduction_edge_eV": {"from charge 0 to −1": {"r²SCAN": 1.11, "HSE06": 1.14, "DD-PBE0": 0.81, "HISS": 0.6, "HSE06, relaxed": 1.09}}, "note_on_the_runs": "A run of rough relaxations has up to four, with the time of all and the steps of the longest.", "run_times": ["rough r²SCAN relaxations of a search, in our DFT code, 26 runs (168 atoms): 90 to 1,035 s each on 4 vCPUs (AMD EPYC, Intel Xeon).", "relaxations with a learned potential, and not DFT, 2 runs (168 atoms): 7 to 8 s each on one shared H100.", "r²SCAN relaxation and single point, in our DFT code, 4 runs (168 atoms): 267 to 997 s each on 8 vCPUs (AMD EPYC, Intel Xeon).", "single points in HSE06, DD-PBE0, HISS, with the search for lower states, in our DFT code, 3 runs (168 atoms): 44 to 103 s each on one H100.", "HSE06 relaxation and single point, in our DFT code, 3 runs (168 atoms): 23 to 80 s each on one H100.", "r²SCAN force constants by finite differences, in our DFT code, 3 runs (168 atoms): 159 to 808 s each on 8 vCPUs (AMD EPYC, Intel Xeon).", "the molecule N₂ in each method, with its modes, in our DFT code (2 atoms): 208 s on 8 vCPUs (AMD EPYC 9755).", "the molecule O₂ in each method, in our DFT code (2 atoms): 43 s on one H200.", "rough r²SCAN relaxations of a search, in our DFT code (168 atoms): 79 s on 8 vCPUs (AMD EPYC).", "single points in HSE06, DD-PBE0, HISS, with the search for lower states, in our DFT code (168 atoms): 52 s on one H200.", "HSE06 relaxation and single point, in our DFT code (168 atoms): 21 s on one H200.", "single points in r²SCAN, HSE06, DD-PBE0, HISS, with the search for lower states, in our DFT code (168 atoms): 120 s on one H200.", "single points in HSE06, with the search for lower states, in our DFT code (168 atoms): 35 s on one H200."]}